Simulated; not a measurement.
{"formula": "NdIr3", "space_group": "R-3m", "property": "electric field gradients and quadrupole couplings", "method": {"name": "r²SCAN", "program": "our DFT code", "known_error": "These runs use's own PAW data, which differ from the ground state's."}, "notes": ["The gradients are for atoms at rest. Vzz is the tensor's principal value of largest size. A coupling is the size of eQVzz/h, for the isotope's tabulated quadrupole moment Q (Stone, IAEA, INDC(NDS)-0833, 2021). A site's number counts its element's sites in the structure's order.", "Spin–orbit coupling is left out, which can move the gradients at and beside Ir. In our tests it moved some heavy elements' by next to nothing, and Bi's in Bi₂Se₃ by over half.", "In our tests on five metals of lanthanides with 4f in the core, each relaxed in both codes, our DFT code's and VASP's gradients at atoms other than the lanthanide and Pt differed by up to a quarter, and small ones and their asymmetries by more.", "Any hyperfine field from the 4f moments of Nd is left out.", "The remaining notes are on the crystal's structure and ground state.", "Nd is calculated as trivalent, with its 4f electrons held in the core, so their moment and levels are left out. Its PAW file is pslibrary's, regenerated with an added f projector that was set by agreement with VASP.", "The ground state's values with spin–orbit coupling are our DFT code's without it, plus the changes that VASP finds in r²SCAN, since our DFT code can't add it with our PAW files that hold 4f electrons in the core."], "caution": "The crystal's structure or ground state is in some doubt; see the notes after the results.", "structure": {"cell": {"a": 5.349, "c": 26.4}, "sites": [["Nd", "3a", 0, 0, 0], ["Nd", "6c", 0, 0, 0.1395], ["Ir", "3b", 0, 0, 0.5], ["Ir", "6c", 0, 0, 0.3318], ["Ir", "18h", 0.1646, 0.8354, 0.4139]], "relaxed_in": "r²SCAN", "starting_structure": "a calculated one from the Materials Project"}, "values": {"sites": {"Nd1": {"Vzz_1e21_V_per_m2": null}, "Nd2": {"Vzz_1e21_V_per_m2": null}, "Ir1": {"Vzz_1e21_V_per_m2": -19.2, "asymmetry": 0.0, "Vzz_axis": "along c", "isotope": "191Ir", "quadrupole_coupling_size_MHz": 378, "highest_NQR_line_MHz": 189}, "Ir2": {"Vzz_1e21_V_per_m2": -14.5, "asymmetry": 0.0, "Vzz_axis": "along c", "isotope": "191Ir", "quadrupole_coupling_size_MHz": 287, "highest_NQR_line_MHz": 143}, "Ir3": {"Vzz_1e21_V_per_m2": -17.8, "asymmetry": 0.42, "Vzz_axis": "at 32° to its shortest bond (to Ir)", "isotope": "191Ir", "quadrupole_coupling_size_MHz": 351, "highest_NQR_line_MHz": 180}}}, "ground_state": {"method": "r²SCAN", "program": "our DFT code", "energy_above_hull_meV_per_atom": 0, "magnetic_order_without_4f_moments": "none"}, "notes_on_the_results": {"notes": ["In 10²¹ V/m², Vzz comes out as +17.2 (asymmetry 0.00) at Nd1 and +2.55 (asymmetry 0.00) at Nd2. That isn't given as a value, since the 4f electrons are frozen as a round shell, which leaves out their own gradient.", "By Löwdin's projections in our DFT code, Ir1's d orbitals hold 7.98 electrons, and dxy + dx²−y² − (dxz + dyz)/2 − dz² is +0.27, with z along the axis of Vzz; Ir2's d orbitals hold 7.95 electrons, and dxy + dx²−y² − (dxz + dyz)/2 − dz² is +0.36, with z along the axis of Vzz; Ir3's d orbitals hold 7.92 electrons, and dxy + dx²−y² − (dxz + dyz)/2 − dz² is +0.23, with z along the axis of Vzz. These counts move charge from anions to cations, so they compare only between sites with like neighbours, and to about 0.03 electron. A positive imbalance makes Vzz more positive, but uneven p orbitals, which aren't counted, often outweigh it.", "The gradient at Ir1, Ir2 and Ir3 is less sure than the known error says.", "The remaining notes are on the crystal's structure and ground state.", "Learned potentials relaxed some other structures of this formula and put them higher, and DFT didn't calculate them, so one may still be lower."]}, "run_times": {"this_property": ["Our DFT code, r²SCAN single point with electric field gradients (12 atoms, 864 k-points): 58 s on 4 vCPUs (Intel Xeon).", "Our DFT code, r²SCAN single point with electric field gradients on a coarser k-mesh as a check (12 atoms, 500 k-points): 29 s on 4 vCPUs (Intel Xeon).", "Our DFT code, r²SCAN single point (12 atoms, 500 k-points): 41 s on 4 vCPUs (AMD EPYC).", "Together these used 8.5 vCPU-minutes."]}}